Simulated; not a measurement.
{"material": "ErAu₂ on Ge(001)", "family": "metallic compounds on silicon and germanium", "design": {"semiconductor": "Ge", "face": "(001)", "contact": "ErAu2"}, "name": "ErAu₂ on Ge(001)", "semiconductor": "Ge", "semiconductor_face": "(001)", "contact": "ErAu2", "contact_structure": "relaxed from COD 1510393", "contact_space_group": "I4/mmm", "spin": "none, so any magnetic order is left out", "terminating_element": null, "segregated_element": null, "method": "Periodic cells of alternating semiconductor and contact, each with two interfaces and its own orientation of the contact, which takes the strain. The learned potential PET-MAD chose each cell's endings and arrangement. Our DFT code then relaxed all but the semiconductor's middle in r²SCAN (PAW, 480 eV). A barrier joins r²SCAN's Fermi level to the bulk's HSE06 band edges through the electrostatic potential in that middle, with spin–orbit coupling in the valence edge. It and the interface energy are means of the cell's two interfaces. The interface energy is against the bulk semiconductor and the strained contact, whose strain energy is the learned potential's, at the chemical potentials given, which are in the middle of any range that is left free, and against the pure element for any added atoms. That with no reservoir has each cell at the potentials that favour it least, of those that the two crystals allow. A relaxation has settled once its forces are under 0.12 eV/Å and the next step promises under 0.03 eV, or once they are under 0.35 eV/Å and two steps have gained under 0.03 eV.", "check_against_measurements": {"summary": "This method failed its comparison with measurements on such contacts. Against published barriers of 12 compound contacts on Si and Ge, half of them sputtered nitrides and most with one reading, it was 0.30 eV off (root mean square). The difference between two contacts was 0.36 eV off, which is worse than the 0.26 eV of predicting none, and had the right sign in only 7 of 18 pairs that differ by 0.2 eV or more. Three of the nitrides, including the worst miss, had an amorphous layer at the interface, which the calculation lacks, but it fails without them too. SiGe and interface energies are unchecked. So these values are this method's, and aren't known to be a real contact's.", "properties": {}}, "known_limit": "In the comparison with measurements, six of the seven contacts on Ge whose electron barriers were calculated under 0.35 eV measure 0.49 to 0.60 eV. So a low calculated electron barrier on Ge, or a high one for holes, is probably not a real contact's. Where our DFT code holds a lanthanide's 4f shell in the core, it uses pslibrary's PAW files with an added f projector. That projector was set by agreement with VASP, so a repeat in VASP isn't wholly independent.", "notes": ["the 4f electrons of Er are held in the core, as for a trivalent atom", "every interface is clean and at 0 K; the search lets the outer 3 to 4 Å of each crystal mix, which for a reactive metal can take up most or all of the contact, as that may be only 11 Å thick", "the search is short and can miss the lowest arrangement, and the barriers have no image lowering or band bending", "the k-mesh is shifted to leave out the zone's centre, so states at a band's very edge aren't sampled; a negative barrier means that the Fermi level lies in the band, and its size is rough", "VASP supplied the band edges' small steps from the k-mesh to the true extrema, and the spin–orbit shift", "the learned potential was given Y in place of Er"], "caution": "Some of these results are doubtful; see the notes after them.", "electron_barrier_eV": 0.44, "hole_barrier_eV": 0.21, "hse06_band_gap_eV": 0.65, "interface_energy_J_per_m2": 0.82, "interface_energy_with_no_reservoir_J_per_m2": 1.99, "values_are": "means over the cells", "cells_without_a_result": 0, "barrier_standard_error_eV": 0.31, "barrier_standard_error_is": "from the difference between a cell's two interfaces", "chemical_potentials_against_the_elements_eV": {"Ge": 0.0, "Er": -1.45, "Au": -0.73}, "cells": [{"contact_face": "(001)", "contact_strains_percent": [-2.5, -2.6], "area_angstrom2": 64.4, "formula": "Au31Er22Ge62", "electron_barrier_eV": 0.44, "hole_barrier_eV": 0.21, "interface_energy_J_per_m2": 0.82, "rough_electron_barriers_at_the_semiconductors_upper_and_lower_faces_from_the_field_in_its_middle_eV": [0.74, 0.13], "k_mesh": [4, 4, 1], "largest_force_eV_per_angstrom": 0.074, "relaxation_settled": true, "thickest_mixed_layer_angstrom": 2.0, "contact_atoms": 53, "contact_atoms_over_3.6_angstrom_from_the_semiconductors": 35, "structure_from_the_learned_potential": {"lattice_angstrom": [[8.027, 0.0, 0.0], [0.0, 8.027, 0.0], [-1.931, -1.029, 39.268]], "species": ["Au", "Au", "Au", "Au", "Au", "Au", "Au", "Au", "Au", "Au", "Er", "Er", "Er", "Er", "Er", "Ge", "Au", "Ge", "Ge", "Er", "Ge", "Ge", "Ge", "Ge", "Ge", "Ge", "Ge", "Ge", "Ge", "Ge", "Ge", "Ge", "Ge", "Ge", "Ge", "Ge", "Ge", "Ge", "Ge", "Ge", "Ge", "Ge", "Ge", "Ge", "Ge", "Ge", "Ge", "Ge", "Ge", "Ge", "Ge", "Ge", "Ge", "Ge", "Ge", "Ge", "Ge", "Ge", "Ge", "Ge", "Ge", "Ge", "Ge", "Ge", "Ge", "Ge", "Ge", "Ge", "Ge", "Ge", "Ge", "Ge", "Er", "Ge", "Ge", "Ge", "Ge", "Ge", "Ge", "Ge", "Er", "Er", "Er", "Er", "Er", "Au", "Au", "Au", "Au", "Au", "Au", "Au", "Au", "Au", "Au", "Er", "Er", "Er", "Er", "Er", "Au", "Au", "Au", "Au", "Au", "Au", "Au", "Au", "Au", "Au", "Er", "Er", "Er", "Er", "Er"], "cartesian_positions_angstrom": [[0.913, 3.77, -16.755], [2.561, 0.605, -16.691], [5.775, 2.174, -16.689], [7.358, 6.946, -16.664], [4.149, 5.354, -16.648], [0.135, 1.312, -15.204], [1.796, 6.224, -15.175], [4.91, 7.724, -15.117], [3.399, 2.972, -15.132], [6.499, 4.665, -15.02], [0.939, 3.779, -13.788], [5.835, 2.19, -13.6], [2.488, 0.603, -13.544], [7.347, 7.037, -13.485], [4.175, 5.248, -13.29], [1.63, 6.096, -12.134], [4.882, 7.86, -12.11], [0.057, 1.832, -11.658], [3.928, 2.494, -11.489], [7.929, 4.512, -10.44], [5.344, 6.038, -10.186], [5.994, 1.936, -10.106], [1.995, 2.009, -10.043], [2.757, 6.05, -9.927], [5.98, 7.94, -8.652], [2.11, 8.035, -8.575], [5.884, 3.985, -8.537], [2.041, 4.029, -8.506], [8.035, 7.976, -7.233], [7.976, 4.044, -7.106], [4.061, 0.056, -7.104], [3.98, 3.981, -7.02], [4.014, 6.058, -5.685], [4.018, 1.987, -5.63], [0.0, 6.051, -5.686], [-0.003, 1.963, -5.739], [6.02, 2.007, -4.257], [6.02, 6.02, -4.257], [2.007, 2.007, -4.257], [2.007, 6.02, -4.257], [6.02, 4.013, -2.838], [6.02, 8.027, -2.838], [2.007, 4.013, -2.838], [2.007, 8.027, -2.838], [0.0, 0.0, -1.419], [0.0, 4.013, -1.419], [4.013, 0.0, -1.419], [4.013, 4.013, -1.419], [0.0, 2.007, 0.0], [0.0, 6.02, 0.0], [4.013, 2.007, 0.0], [4.013, 6.02, 0.0], [2.007, 6.02, 1.419], [2.007, 2.007, 1.419], [6.02, 6.02, 1.419], [6.02, 2.007, 1.419], [2.007, 8.027, 2.838], [2.007, 4.013, 2.838], [6.02, 8.027, 2.838], [6.02, 4.013, 2.838], [4.013, 4.013, 4.257], [4.013, 0.0, 4.257], [8.027, 4.013, 4.257], [8.027, 0.0, 4.257], [4.136, 6.018, 5.63], [3.953, 2.007, 5.688], [8.151, 6.037, 5.753], [8.043, 2.011, 5.687], [5.984, 2.023, 7.08], [5.999, 6.038, 7.206], [1.982, 2.248, 7.184], [2.381, 6.073, 7.285], [0.328, 4.362, 8.259], [2.13, 8.202, 8.493], [6.065, 8.092, 8.586], [5.346, 3.925, 8.593], [2.956, 4.433, 9.47], [8.221, 7.261, 9.76], [4.041, 0.822, 9.983], [7.027, 2.901, 10.319], [1.508, 1.978, 11.22], [2.951, 6.633, 11.58], [4.596, 3.518, 11.649], [7.817, 5.253, 11.819], [6.25, 0.355, 11.675], [5.352, 5.967, 13.143], [2.178, 4.254, 13.163], [0.697, 7.712, 13.18], [3.738, 1.09, 13.188], [7.114, 2.748, 13.24], [2.999, 6.689, 14.735], [1.426, 1.977, 14.752], [4.639, 3.543, 14.736], [7.834, 5.207, 14.8], [6.224, 0.312, 14.741], [0.61, 7.578, 16.323], [3.816, 1.119, 16.281], [2.227, 4.345, 16.35], [7.041, 2.751, 16.303], [5.41, 5.946, 16.343], [6.228, 0.342, 17.881], [1.421, 1.944, 17.904], [7.832, 5.164, 17.904], [4.627, 3.516, 17.894], [3.016, 6.766, 17.907], [0.625, 7.557, 19.43], [3.821, 1.12, 19.42], [2.216, 4.368, 19.433], [7.036, 2.756, 19.417], [5.42, 5.939, 19.431], [3.03, 6.746, 21.049], [6.233, 0.324, 20.96], [4.607, 3.536, 20.997], [1.423, 1.95, 20.982], [7.837, 5.163, 21.019]]}, "structure_relaxed_in_r2scan": {"lattice_angstrom": [[8.027, 0.0, 0.0], [0.0, 8.027, 0.0], [-1.949, -0.989, 39.042]], "species": ["Au", "Au", "Au", "Au", "Au", "Au", "Au", "Au", "Au", "Au", "Er", "Er", "Er", "Er", "Er", "Ge", "Au", "Ge", "Ge", "Er", "Ge", "Ge", "Ge", "Ge", "Ge", "Ge", "Ge", "Ge", "Ge", "Ge", "Ge", "Ge", "Ge", "Ge", "Ge", "Ge", "Ge", "Ge", "Ge", "Ge", "Ge", "Ge", "Ge", "Ge", "Ge", "Ge", "Ge", "Ge", "Ge", "Ge", "Ge", "Ge", "Ge", "Ge", "Ge", "Ge", "Ge", "Ge", "Ge", "Ge", "Ge", "Ge", "Ge", "Ge", "Ge", "Ge", "Ge", "Ge", "Ge", "Ge", "Ge", "Ge", "Er", "Ge", "Ge", "Ge", "Ge", "Ge", "Ge", "Ge", "Er", "Er", "Er", "Er", "Er", "Au", "Au", "Au", "Au", "Au", "Au", "Au", "Au", "Au", "Au", "Er", "Er", "Er", "Er", "Er", "Au", "Au", "Au", "Au", "Au", "Au", "Au", "Au", "Au", "Au", "Er", "Er", "Er", "Er", "Er"], "cartesian_positions_angstrom": [[0.928, 3.727, -16.714], [2.591, 0.546, -16.672], [5.781, 2.137, -16.682], [7.377, 6.918, -16.645], [4.181, 5.307, -16.627], [0.173, 1.278, -15.153], [1.812, 6.151, -15.153], [4.943, 7.662, -15.119], [3.375, 2.948, -15.091], [6.51, 4.647, -14.964], [0.915, 3.712, -13.786], [5.82, 2.14, -13.719], [2.54, 0.545, -13.635], [7.381, 7.033, -13.54], [4.175, 5.174, -13.336], [1.627, 6.037, -12.152], [4.916, 7.818, -12.204], [-0.062, 1.774, -11.594], [4.027, 2.42, -11.488], [7.922, 4.451, -10.484], [5.344, 6.077, -10.193], [5.983, 1.983, -9.994], [2.014, 2.002, -10.106], [2.738, 6.059, -9.947], [5.955, 7.96, -8.607], [2.092, 8.053, -8.592], [5.907, 4.045, -8.514], [2.045, 4.016, -8.546], [8.027, 7.989, -7.23], [7.998, 4.074, -7.116], [4.029, 0.055, -7.09], [3.978, 4.006, -7.031], [4.003, 6.064, -5.678], [4.016, 2.0, -5.636], [0.008, 6.064, -5.685], [-0.003, 1.98, -5.752], [6.02, 2.007, -4.257], [6.02, 6.02, -4.257], [2.007, 2.007, -4.257], [2.007, 6.02, -4.257], [6.02, 4.013, -2.838], [6.02, 8.027, -2.838], [2.007, 4.013, -2.838], [2.007, 8.027, -2.838], [0.0, 0.0, -1.419], [0.0, 4.013, -1.419], [4.013, 0.0, -1.419], [4.013, 4.013, -1.419], [0.0, 2.007, 0.0], [0.0, 6.02, 0.0], [4.013, 2.007, 0.0], [4.013, 6.02, 0.0], [2.007, 6.02, 1.419], [2.007, 2.007, 1.419], [6.02, 6.02, 1.419], [6.02, 2.007, 1.419], [2.007, 8.027, 2.838], [2.007, 4.013, 2.838], [6.02, 8.027, 2.838], [6.02, 4.013, 2.838], [4.013, 4.013, 4.257], [4.013, 0.0, 4.257], [8.027, 4.013, 4.257], [8.027, 0.0, 4.257], [4.091, 6.016, 5.655], [3.963, 2.009, 5.708], [8.159, 6.05, 5.749], [8.08, 2.004, 5.684], [6.02, 2.059, 7.099], [6.009, 5.963, 7.212], [1.999, 2.284, 7.208], [2.288, 5.981, 7.274], [0.337, 4.326, 8.323], [2.076, 8.173, 8.478], [6.009, 8.073, 8.546], [5.323, 3.896, 8.701], [2.382, 4.446, 10.24], [8.135, 7.292, 9.744], [4.027, 0.868, 9.958], [7.068, 2.763, 10.35], [1.49, 1.886, 11.358], [3.087, 6.721, 11.747], [4.622, 3.531, 11.597], [7.892, 5.218, 11.759], [6.224, 0.327, 11.708], [5.451, 5.916, 13.118], [2.213, 4.253, 13.164], [0.676, 7.642, 13.186], [3.782, 1.163, 13.22], [7.083, 2.754, 13.203], [3.041, 6.703, 14.735], [1.412, 1.962, 14.712], [4.658, 3.56, 14.714], [7.853, 5.163, 14.75], [6.234, 0.331, 14.732], [0.618, 7.562, 16.249], [3.831, 1.129, 16.24], [2.237, 4.342, 16.275], [7.049, 2.754, 16.252], [5.442, 5.949, 16.28], [6.243, 0.34, 17.78], [1.421, 1.938, 17.789], [7.853, 5.157, 17.797], [4.634, 3.529, 17.786], [3.031, 6.761, 17.791], [0.63, 7.553, 19.321], [3.828, 1.126, 19.317], [2.221, 4.359, 19.33], [7.037, 2.756, 19.317], [5.437, 5.941, 19.327], [3.04, 6.747, 20.868], [6.242, 0.33, 20.806], [4.614, 3.536, 20.84], [1.42, 1.944, 20.814], [7.843, 5.159, 20.869]]}}], "notes_on_the_results": {"notes": ["at electron barriers under 0.28 eV the Fermi level is inside r²SCAN's own conduction band, whose electrons may hold the barrier up", "at hole barriers under 0.02 eV the Fermi level is inside r²SCAN's own valence band, whose holes may hold the barrier up", "in its cell the two crystals have mixed, so the interface isn't abrupt: the barrier there is that of the mixed layer found, and not of the contact's own crystal and face, and the interface energy includes the heat of that reaction, as far as this thin cell and short search let it go", "the search could add or remove atoms at the chemical potentials given, as if from a reservoir, and the interface energy includes what that gained; had the two crystals been their only source, with pure elements left over, the same cells would give 1.99 J/m², or less if those elements reacted in turn"]}, "run_times": ["structure search with the learned potential PET-MAD (115 atoms): 631 s on 16 vCPUs (AMD EPYC).", "r²SCAN relaxation in our DFT code (115 atoms): 284 s on 16 vCPUs (Intel Xeon).", "r²SCAN single point in our DFT code (115 atoms): 802 s on 16 vCPUs (AMD EPYC)."]}